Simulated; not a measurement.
{"formula": "CrTiGeO6", "space_group": "P4_2nm", "property": "magnetocrystalline anisotropy and orbital moments", "method": {"name": "r²SCAN with spin–orbit coupling, in the projected form, by second variation, without the spins' canting", "program": "dft", "known_error": "Our tests hardly cover such a crystal, and so don't give its error. r²SCAN has no unique form for spins that can tilt. On 60 random magnets with small cells, in the DFT code but with older PAW data and coarser k-meshes, the spin–orbit part in its multicollinear form, which we trust less, differed from the projected form's by a median of 21%, and had the other sign for 6."}, "notes": ["The anisotropy is for 0 K, and includes the dipolar energy. We haven't tested the orbital moments against measurements.", "An element's sites are numbered as they come in the structure.", "The remaining notes are on the crystal's structure and ground state.", "r²SCAN+U can choose the wrong magnetic order, or give one to a crystal that really has none."], "caution": "Some of these results are doubtful; see the notes after them.", "structure": {"cell": {"a": 4.471, "c": 8.789}, "sites": [["Cr", "2a", 0, 0, 0], ["Ti", "2a", 0, 0, 0.3283], ["Ge", "2a", 0, 0, 0.6669], ["O", "4c", 0.1911, 0.1911, 0.8318], ["O", "4c", 0.199, 0.199, 0.5049], ["O", "4c", 0.2011, 0.2011, 0.1658]], "relaxed_in": "r²SCAN+U (U = 1 eV on Cr and 1.4 eV on Ti)", "starting_structure": "a calculated one from the Alexandria database"}, "values": {"anisotropy_constant_MJ_per_m3": 0.11, "anisotropy_energy_meV_per_magnetic_atom": 0.058, "easy_axis": "c", "direction_is_clear_of_the_known_error": null, "orbital_moments_μB": {"spins along c": {"Cr": -0.027}, "spins along a": {"Cr": -0.028}}}, "ground_state": {"method": "r²SCAN+U", "program": "dft", "energy_above_hull_meV_per_atom": 49, "magnetic_order": "antiferromagnetic"}, "notes_on_the_results": {"notes": ["In the calculated order, spins are opposed in all of the Cr–Cr pairs at 4.47 Å and in half at 5.41 Å. The real crystal's pattern can be another.", "These values may be far off, even in sign, since it is an insulator whose Cr has 2 of one spin's d orbitals, and none of the other's, over 80% full.", "Spin–orbit coupling is added to the collinear state by second variation. In r²SCAN the spin moments within atomic spheres are Cr ±1.70, O2 ±0.05 μB. This calculation leaves out the U, so its moments and gap differ from the ground state's. Without spin–orbit coupling, and on a rough k-mesh, the gap is about 0.6 eV.", "The easy axis comes out as c. Spins at right angles to it, along a, cost 0.058 meV per magnetic atom more, so K = 0.106 MJ/m³. In our tests on insulators semilocal functionals have missed by as much as this K, so which direction is easiest is in some doubt.", "In meV per magnetic atom, the energy along a less that along c is made of +0.050 from spin–orbit coupling in second variation and +0.008 from the dipolar fields between the atoms (without a sample's shape). Half the change in each element's spin–orbit energy is Cr +0.046, Ti +0.000, Ge −0.002, O +0.005. That splits what two elements cause together equally between them, and would add up to the first part if second order were exact.", "Orbital moments are means over a site's atoms, projected on orthogonalised (Löwdin) atomic orbitals, in second variation, and positive where parallel to the atom's spin.", "The dipolar part is summed over the spin density of the run without spin–orbit coupling. It leaves out each atom's field on itself, taking an atom to be all the points that lie nearest to it. With touching spheres as the atoms, it would be +0.007 meV per magnetic atom, in place of +0.008.", "In its projected form, r²SCAN sees the spin density only along the direction that is being tested, so a tilt of the spins away from that direction has no exchange field. Symmetry lets the spins cant when they lie along some of these directions. The projected form leaves out the energy of that canting, which can exceed the whole anisotropy, and reverse its sign. Second variation in the multicollinear form, which includes canting but can also give an ion a false anisotropy, above all one of spin ½, would make the whole energy along a less that along c +0.051 meV per magnetic atom, in place of +0.058.", "The finest k-mesh has 600 points, with a smearing of 0.05 eV. The directions are compared by their free energies at that smearing. The PAW data and the cutoff, of 594 eV, are the defaults of the DFT code.", "The remaining notes are on the crystal's structure and ground state.", "In our tests on oxides of tetravalent or pentavalent Cr, so narrow a gap in r²SCAN with a U was typically a quarter of HSE06's. So it may be several times too narrow, though the only one that we could set against measurement was too wide."]}, "run_times": {"this_property": ["r²SCAN single point (36 atoms, 75 k-points, spin-polarised): 46 s on 8 vCPUs (Intel Xeon).", "NumPy and SciPy, dipolar sum over the spin density: 29 s on 8 vCPUs (Intel Xeon).", "r²SCAN single point with force-theorem magnetic anisotropy, continued from the converged state, 2 runs (36 atoms, 75 k-points, 600-point k-mesh for the non-self-consistent bands, spin-polarised): 10 to 12 min each on 8 vCPUs (Intel Xeon).", "Together these used 3.1 vCPU-hours."]}}